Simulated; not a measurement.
{"material": "amorphous Sc₀.₈Si₀.₂O₁.₆ on monolayer WS₂", "family": "amorphous insulators on monolayer channels", "design": {"channel": "WS2", "host": "Sc", "guest": "Si", "share": 0.2, "nitrogen": 0}, "what": "one periodic stack of amorphous Sc₀.₈Si₀.₂O₁.₆ and monolayer WS₂, with two interfaces", "formula": "Sc36W12H8O76S24Si9", "method": "A stack is periodic, with one perfect trigonal prismatic sheet of 12 formula units between the two faces of a film of the insulator. The film was melted and quenched alone by the learned potential PET-MAD, with every mass set to 25 u, and four hydrogens on each face, which extra anions balance (two H₂O in an oxide). Restraints kept it within 21 Å, the anions apart, and each hydrogen on an anion near its face. That potential, with D3's dispersion, laid the sheet on the film and set the stack's height. Then r²SCAN+rVV10 relaxed its atoms for up to about eight steps at Γ, and r²SCAN at one other k-point lined up the sheet and the film's middle by the potentials at their atoms. The insulator's edges are medians over 6 cells of the glass alone, which PET-MAD quenched and r²SCAN relaxed. They are from PBE0 with 1/ε∞ of exact exchange, in one snapshot of PET-MAD's zero-point and 300 K vibrations. The sheet is cut from the 2H crystal, as r²SCAN+rVV10 relaxes that. Its edges are the free sheet's in HSE06, each moved as spin–orbit coupling moves r²SCAN's. The code is our DFT code, but for the crystal, the spin–orbit shifts and the glass's ε∞, which are VASP's.", "check_against_measurements": {"summary": "This method failed its check, against 20 barriers for holes by photoemission on MoS₂ and WS₂ of one or more layers. A change of insulator was 1.31 eV off (root mean square), where 0.5 was allowed and predicting no change gives 1.28. The values were 1.0 eV off, and the worst, one each of TiO₂ and ZnO, 2.5 eV. Three changes of channel on silica were 0.95 eV off, against 0.57. Six conduction edges by internal photoemission were from 0.4 eV too low to 1.4 eV too high. These figures are from before hydrogen was tethered to the anions in the melt. The channel's gap, which the barrier for electrons subtracts, is unchecked, as are the density, the permittivity and the bonds.", "properties": {}}, "caveats": ["The barriers rest on the dipoles of the film's faces, which the potential and the assumed amount of hydrogen set, and the standard errors leave that out. The potential feels no long-range field, and nothing keeps a film unpolarised. So a stack's barriers are for the film's middle, between faces whose own can differ by 2 eV. An insulator that is grown on a sheet may meet it quite differently, and its screening of the sheet's gap isn't included.", "A stack has a gap if r²SCAN gives it over 0.3 eV at its one k-point. The others are averaged in, and the mean is unsound if they are the majority.", "By our own rule, a cell is partly crystallised if its cations' strongest Bragg peak is over half a perfect crystal's. Glassy ones have 0.15 to 0.4 of it, and some lie between.", "The hybrid's gaps of these glasses can miss those of real films by about 2 eV either way. Silica's is 9.9 eV against a measured 8.9 (Afanas'ev and Stesmans, 2000).", "The quick quench leaves defects in some films, such as molecules of water, or silicon with under four anions."], "this_stack": {"electron_barrier_ev": 2.225, "hole_barrier_ev": 2.171, "r2scan_gap_at_one_k_point_ev": 2.43}, "mean_of_all_stacks": {"electron_barrier_ev": 2.26, "hole_barrier_ev": 2.135, "percent_with_a_gap": 100.0}, "partly_crystallised": false, "strongest_bragg_peak_of_the_cations": 0.25, "closest_pair_across_without_hydrogen": {"atoms": "S–O", "angstrom": 2.9}, "hydrogens_on_no_anion": 0, "oxygens_with_two_or_more_hydrogens": 0, "silicons_with_under_four_anions": 0, "quench_ps": 14.1, "structure_from_learned_potential": {"lattice_angstrom": [[10.97, 0.0, 0.0], [-5.485, 9.5, 0.0], [0.0, 0.0, 24.933]], "sites_fractional": [["W", 0.1606, 0.6816, 0.0764], ["S", 0.8276, 0.3478, 0.0139], ["S", 0.8294, 0.3484, 0.1392], ["W", 0.3278, 0.0147, 0.0771], ["S", 0.9942, 0.6808, 0.0139], ["S", 0.9949, 0.6811, 0.1396], ["W", 0.16, 0.1798, 0.0759], ["S", 0.8277, 0.8472, 0.0138], ["S", 0.8275, 0.8478, 0.1393], ["W", 0.3282, 0.5152, 0.0759], ["S", 0.9941, 0.1808, 0.0133], ["S", 0.9949, 0.1816, 0.1385], ["W", 0.4947, 0.8471, 0.0771], ["S", 0.1614, 0.5153, 0.0133], ["S", 0.1618, 0.516, 0.1376], ["W", 0.495, 0.3475, 0.0763], ["S", 0.1612, 0.0132, 0.0139], ["S", 0.1605, 0.0149, 0.1392], ["W", 0.6611, 0.6806, 0.0766], ["S", 0.3278, 0.3473, 0.0135], ["S", 0.3261, 0.347, 0.1373], ["W", 0.828, 0.0139, 0.0763], ["S", 0.495, 0.6819, 0.0138], ["S", 0.4938, 0.6798, 0.1393], ["W", 0.6611, 0.1815, 0.0768], ["S", 0.3285, 0.8484, 0.0152], ["S", 0.3274, 0.8472, 0.1397], ["W", 0.8276, 0.5145, 0.0768], ["S", 0.4942, 0.1801, 0.0141], ["S", 0.4946, 0.1818, 0.1396], ["W", 0.9939, 0.847, 0.0767], ["S", 0.6613, 0.5143, 0.0138], ["S", 0.6605, 0.514, 0.1394], ["W", 0.9946, 0.3478, 0.076], ["S", 0.6604, 0.014, 0.0142], ["S", 0.6618, 0.0149, 0.1388], ["O", 0.341, 0.6119, 0.4592], ["Sc", 0.7377, 0.1054, 0.3334], ["O", 0.1703, 0.0158, 0.5956], ["O", 0.5217, 0.8459, 0.5205], ["Sc", 0.5958, 0.9789, 0.4449], ["Si", 0.4392, 0.62, 0.6796], ["Sc", 0.0049, 0.0881, 0.6306], ["O", 0.9611, 0.6793, 0.5063], ["O", 0.3451, 0.0471, 0.6901], ["O", 0.5287, 0.1185, 0.8174], ["Sc", 0.7022, 0.9427, 0.7283], ["O", 0.2256, 0.4008, 0.5315], ["Sc", 0.0536, 0.7571, 0.4369], ["O", 0.4151, 0.4299, 0.3736], ["O", 0.1672, 0.9392, 0.4798], ["O", 0.8657, 0.7095, 0.4115], ["Si", 0.1898, 0.0713, 0.4435], ["O", 0.6217, 0.0735, 0.6982], ["O", 0.8728, 0.9032, 0.599], ["Sc", 0.4368, 0.6234, 0.5453], ["O", 0.6787, 0.0376, 0.5877], ["Si", 0.1869, 0.7534, 0.7436], ["O", 0.1413, 0.6382, 0.4332], ["Sc", 0.9567, 0.1934, 0.501], ["O", 0.8338, 0.3959, 0.6337], ["O", 0.8972, 0.5043, 0.3714], ["O", 0.1557, 0.2274, 0.3402], ["O", 0.7398, 0.3746, 0.7456], ["O", 0.0774, 0.4144, 0.3393], ["O", 0.8133, 0.8088, 0.4949], ["Sc", 0.699, 0.3058, 0.4927], ["O", 0.9634, 0.7315, 0.6109], ["O", 0.5191, 0.641, 0.3085], ["Sc", 0.2861, 0.5063, 0.286], ["Si", 0.0621, 0.2765, 0.3732], ["O", 0.4747, 0.3135, 0.734], ["O", 0.3089, 0.6701, 0.3531], ["Sc", 0.2405, 0.2056, 0.5562], ["O", 0.725, 0.4587, 0.5395], ["O", 0.1133, 0.3283, 0.435], ["O", 0.0789, 0.8106, 0.7512], ["O", 0.726, 0.6525, 0.799], ["O", 0.6186, 0.7045, 0.582], ["O", 0.3306, 0.6887, 0.2534], ["Sc", 0.077, 0.999, 0.3368], ["Sc", 0.8076, 0.8693, 0.411], ["O", 0.8269, 0.6234, 0.702], ["Sc", 0.8875, 0.6801, 0.3345], ["O", 0.7839, 0.0256, 0.4759], ["O", 0.3541, 0.8233, 0.893], ["Si", 0.3056, 0.7033, 0.4161], ["O", 0.2162, 0.1765, 0.7747], ["O", 0.0884, 0.34, 0.7792], ["O", 0.5554, 0.5697, 0.6821], ["Sc", 0.7568, 0.7082, 0.6388], ["O", 0.0331, 0.0206, 0.4189], ["Sc", 0.8954, 0.8136, 0.7555], ["O", 0.68, 0.9826, 0.266], ["O", 0.9031, 0.3491, 0.494], ["O", 0.5067, 0.2235, 0.3252], ["Sc", 0.3532, 0.2623, 0.3175], ["O", 0.1433, 0.3782, 0.2355], ["Sc", 0.9211, 0.5506, 0.5716], ["Sc", 0.1462, 0.4203, 0.6089], ["Si", 0.9532, 0.4505, 0.3216], ["O", 0.4013, 0.9313, 0.5952], ["O", 0.6385, 0.9122, 0.3734], ["O", 0.8751, 0.9718, 0.7876], ["O", 0.2186, 0.0747, 0.2747], ["Si", 0.152, 0.4697, 0.7395], ["O", 0.7791, 0.8302, 0.6988], ["Sc", 0.5564, 0.186, 0.7468], ["Sc", 0.0051, 0.8713, 0.5438], ["O", 0.3858, 0.8733, 0.4231], ["O", 0.0735, 0.0259, 0.6968], ["O", 0.2155, 0.2675, 0.6327], ["O", 0.0153, 0.5834, 0.281], ["O", 0.1064, 0.5861, 0.7614], ["O", 0.8775, 0.8614, 0.3303], ["O", 0.6518, 0.4022, 0.4378], ["Sc", 0.6427, 0.4999, 0.7402], ["O", 0.6127, 0.885, 0.8051], ["O", 0.206, 0.7557, 0.6778], ["O", 0.8866, 0.1198, 0.6914], ["O", 0.8101, 0.3064, 0.3056], ["O", 0.3531, 0.5781, 0.6226], ["Sc", 0.7319, 0.8901, 0.5456], ["Sc", 0.4229, 0.9135, 0.6734], ["O", 0.9589, 0.2307, 0.5897], ["Si", 0.5294, 0.9802, 0.5555], ["Sc", 0.9051, 0.4913, 0.7036], ["O", 0.6305, 0.1472, 0.3973], ["O", 0.2921, 0.2173, 0.4751], ["O", 0.048, 0.0911, 0.5314], ["Sc", 0.7165, 0.5923, 0.4787], ["O", 0.1043, 0.8195, 0.3477], ["O", 0.1073, 0.5522, 0.5637], ["O", 0.6738, 0.5286, 0.3321], ["Sc", 0.1333, 0.8923, 0.6594], ["Sc", 0.2171, 0.7522, 0.296], ["O", 0.5128, 0.7894, 0.689], ["O", 0.5033, 0.5124, 0.5036], ["O", 0.904, 0.1499, 0.3731], ["Sc", 0.7957, 0.197, 0.6409], ["Sc", 0.4571, 0.9231, 0.8316], ["O", 0.4043, 0.9281, 0.3058], ["Sc", 0.2935, 0.1941, 0.6982], ["Sc", 0.1143, 0.4945, 0.49], ["Sc", 0.0209, 0.1427, 0.7561], ["O", 0.2743, 0.0903, 0.3868], ["Sc", 0.3495, 0.4205, 0.453], ["Sc", 0.5089, 0.8141, 0.3013], ["O", 0.5563, 0.096, 0.5088], ["O", 0.6208, 0.6673, 0.4108], ["O", 0.3827, 0.3946, 0.2579], ["Sc", 0.6815, 0.356, 0.3644], ["Sc", 0.423, 0.043, 0.3667], ["O", 0.3443, 0.844, 0.7646], ["O", 0.0651, 0.4286, 0.683], ["O", 0.3201, 0.5389, 0.7274], ["Si", 0.564, 0.5743, 0.3568], ["H", 0.2477, 0.0541, 0.2412], ["H", 0.0625, 0.3838, 0.2246], ["H", 0.6804, 0.0116, 0.2293], ["H", 0.3302, 0.3484, 0.2257], ["H", 0.6762, 0.6786, 0.8238], ["H", 0.2786, 0.2465, 0.7997], ["H", 0.701, 0.9162, 0.8238], ["H", 0.298, 0.8062, 0.9244]]}, "structure_after_r2scan": {"lattice_angstrom": [[10.97, 0.0, 0.0], [-5.485, 9.5, 0.0], [0.0, 0.0, 24.933]], "sites_fractional": [["W", 0.13, 0.7222, 0.0728], ["S", 0.7964, 0.3878, 0.0098], ["S", 0.7971, 0.3879, 0.1359], ["W", 0.2971, 0.0549, 0.0732], ["S", 0.9631, 0.7215, 0.0099], ["S", 0.9633, 0.7214, 0.136], ["W", 0.1293, 0.2211, 0.0724], ["S", 0.7969, 0.8877, 0.0097], ["S", 0.7962, 0.8877, 0.1357], ["W", 0.2971, 0.5554, 0.0723], ["S", 0.9629, 0.2212, 0.0094], ["S", 0.9624, 0.2204, 0.1354], ["W", 0.4627, 0.8873, 0.0729], ["S", 0.13, 0.5556, 0.0094], ["S", 0.1305, 0.5559, 0.1349], ["W", 0.4641, 0.388, 0.0721], ["S", 0.1302, 0.0541, 0.01], ["S", 0.13, 0.0553, 0.1359], ["W", 0.6299, 0.721, 0.0726], ["S", 0.2966, 0.3879, 0.0092], ["S", 0.2975, 0.3881, 0.1339], ["W", 0.7966, 0.0544, 0.0724], ["S", 0.4639, 0.722, 0.0095], ["S", 0.4635, 0.7206, 0.1355], ["W", 0.6301, 0.2213, 0.0728], ["S", 0.2967, 0.889, 0.0103], ["S", 0.2966, 0.888, 0.1362], ["W", 0.7968, 0.5546, 0.0729], ["S", 0.4634, 0.2203, 0.0097], ["S", 0.4639, 0.2223, 0.1358], ["W", 0.9632, 0.8878, 0.073], ["S", 0.6309, 0.5549, 0.0095], ["S", 0.6295, 0.5542, 0.1357], ["W", 0.9633, 0.3879, 0.0725], ["S", 0.629, 0.054, 0.0098], ["S", 0.6302, 0.0543, 0.1356], ["O", 0.3592, 0.5966, 0.4577], ["Sc", 0.7461, 0.0874, 0.3374], ["O", 0.1674, 0.0093, 0.5954], ["O", 0.5281, 0.8287, 0.5247], ["Sc", 0.5855, 0.9444, 0.446], ["Si", 0.454, 0.621, 0.6833], ["Sc", 0.0085, 0.0816, 0.6381], ["O", 0.9686, 0.6647, 0.5102], ["O", 0.3483, 0.042, 0.6883], ["O", 0.5473, 0.1162, 0.8241], ["Sc", 0.7147, 0.9429, 0.7328], ["O", 0.2509, 0.3973, 0.5353], ["Sc", 0.0623, 0.7323, 0.4403], ["O", 0.4175, 0.402, 0.3662], ["O", 0.1662, 0.9235, 0.4786], ["O", 0.8712, 0.682, 0.4146], ["Si", 0.195, 0.06, 0.4441], ["O", 0.6323, 0.0743, 0.7025], ["O", 0.8836, 0.9007, 0.6004], ["Sc", 0.4518, 0.6055, 0.5483], ["O", 0.6932, 0.0318, 0.5886], ["Si", 0.2028, 0.7579, 0.7484], ["O", 0.1426, 0.6044, 0.4371], ["Sc", 0.9613, 0.1429, 0.4666], ["O", 0.8459, 0.3966, 0.6417], ["O", 0.9036, 0.4817, 0.3709], ["O", 0.1493, 0.2002, 0.3304], ["O", 0.7611, 0.3819, 0.7544], ["O", 0.089, 0.4022, 0.3332], ["O", 0.8156, 0.7827, 0.4972], ["Sc", 0.7212, 0.276, 0.4875], ["O", 0.9709, 0.725, 0.6137], ["O", 0.5225, 0.6212, 0.3041], ["Sc", 0.2928, 0.495, 0.2808], ["Si", 0.0822, 0.2709, 0.3674], ["O", 0.4939, 0.3101, 0.7362], ["O", 0.3105, 0.65, 0.3525], ["Sc", 0.2326, 0.1989, 0.5553], ["O", 0.7502, 0.4244, 0.5373], ["O", 0.1521, 0.3234, 0.4268], ["O", 0.093, 0.8115, 0.7575], ["O", 0.7378, 0.6553, 0.803], ["O", 0.6342, 0.6941, 0.5848], ["O", 0.336, 0.6806, 0.253], ["Sc", 0.077, 0.976, 0.3387], ["Sc", 0.7965, 0.8262, 0.4139], ["O", 0.8412, 0.6259, 0.7073], ["Sc", 0.8962, 0.6576, 0.3363], ["O", 0.7726, 0.9759, 0.4675], ["O", 0.3555, 0.8111, 0.8952], ["Si", 0.3048, 0.6752, 0.4162], ["O", 0.2346, 0.1851, 0.7778], ["O", 0.1043, 0.3438, 0.7844], ["O", 0.5722, 0.5732, 0.687], ["Sc", 0.7714, 0.7092, 0.6435], ["O", 0.037, 0.0177, 0.4203], ["Sc", 0.9101, 0.8157, 0.7603], ["O", 0.688, 0.9728, 0.2674], ["O", 0.9185, 0.2984, 0.4846], ["O", 0.5072, 0.202, 0.3258], ["Sc", 0.3506, 0.2333, 0.3108], ["O", 0.1451, 0.3882, 0.2288], ["Sc", 0.9339, 0.5408, 0.5773], ["Sc", 0.158, 0.412, 0.6153], ["Si", 0.9585, 0.4325, 0.3191], ["O", 0.4153, 0.9283, 0.5981], ["O", 0.6405, 0.8901, 0.3719], ["O", 0.8896, 0.9718, 0.7935], ["O", 0.2151, 0.0297, 0.2742], ["Si", 0.1707, 0.4746, 0.7452], ["O", 0.7988, 0.8378, 0.7019], ["Sc", 0.5833, 0.1927, 0.7543], ["Sc", 0.0098, 0.86, 0.5452], ["O", 0.378, 0.8463, 0.4236], ["O", 0.0868, 0.0249, 0.7023], ["O", 0.2248, 0.2601, 0.636], ["O", 0.0179, 0.5709, 0.2812], ["O", 0.1298, 0.5932, 0.7685], ["O", 0.8786, 0.8365, 0.3345], ["O", 0.6627, 0.3795, 0.4376], ["Sc", 0.6571, 0.5008, 0.7452], ["O", 0.6265, 0.8835, 0.8098], ["O", 0.2159, 0.7552, 0.6824], ["O", 0.8954, 0.1196, 0.6997], ["O", 0.8154, 0.2857, 0.305], ["O", 0.3682, 0.5744, 0.6264], ["Sc", 0.7434, 0.88, 0.5464], ["Sc", 0.4351, 0.9155, 0.677], ["O", 0.9754, 0.2304, 0.604], ["Si", 0.541, 0.968, 0.5579], ["Sc", 0.9237, 0.4973, 0.7102], ["O", 0.6346, 0.1246, 0.3986], ["O", 0.3, 0.205, 0.4755], ["O", 0.0424, 0.0837, 0.5256], ["Sc", 0.7339, 0.5636, 0.4834], ["O", 0.1093, 0.7997, 0.3525], ["O", 0.1038, 0.5232, 0.5635], ["O", 0.6823, 0.5095, 0.329], ["Sc", 0.1457, 0.8938, 0.6613], ["Sc", 0.2238, 0.7428, 0.2965], ["O", 0.5263, 0.7905, 0.692], ["O", 0.5255, 0.4987, 0.5054], ["O", 0.9196, 0.157, 0.38], ["Sc", 0.8066, 0.1957, 0.6447], ["Sc", 0.4705, 0.9199, 0.8363], ["O", 0.4116, 0.9116, 0.3096], ["Sc", 0.3084, 0.1952, 0.7011], ["Sc", 0.1224, 0.456, 0.4926], ["Sc", 0.0348, 0.1451, 0.7621], ["O", 0.2731, 0.0741, 0.386], ["Sc", 0.3838, 0.417, 0.4493], ["Sc", 0.516, 0.7997, 0.3009], ["O", 0.5665, 0.0742, 0.5072], ["O", 0.6136, 0.6321, 0.4075], ["O", 0.3758, 0.3676, 0.2524], ["Sc", 0.6856, 0.3362, 0.363], ["Sc", 0.4251, 0.0254, 0.3697], ["O", 0.3625, 0.8547, 0.7672], ["O", 0.0847, 0.4374, 0.6887], ["O", 0.3381, 0.5406, 0.7323], ["Si", 0.5656, 0.5487, 0.3509], ["H", 0.1895, 0.0346, 0.2375], ["H", 0.0908, 0.43, 0.2166], ["H", 0.6855, 0.0145, 0.2335], ["H", 0.3307, 0.3366, 0.2177], ["H", 0.6901, 0.6831, 0.8282], ["H", 0.2961, 0.2598, 0.8015], ["H", 0.7164, 0.9135, 0.8274], ["H", 0.2653, 0.75, 0.9109]]}, "definitions": "The barrier for holes is the channel's valence edge less the insulator's, and that for electrons is the insulator's conduction edge less the channel's. By our own rule, the glass's valence edge passes over one filled level for every 20 anions, which in oxides usually puts it 0.2 to 0.7 eV under the highest, and with nitrogen can put it further. Its conduction edge passes over up to as many empty levels that are spread over fewer than ten atoms.", "run_times": ["r²SCAN and HSE06 on the channel in our DFT code, 2 runs (3 to 12 atoms): 22 to 28 s each on 16 vCPUs (AMD EPYC, Intel Xeon).", "melt, quench and vibrations of the glass with PET-MAD, 6 runs (104 atoms): 2,207 to 3,698 s each on 4 vCPUs (AMD EPYC).", "r²SCAN relaxation of the glass in our DFT code, 6 runs (104 atoms): 106 to 353 s each on 16 vCPUs (AMD EPYC, Intel Xeon).", "levels of the glass in our DFT code, once with HSE06 and twice with dielectric-dependent PBE0, 6 runs (104 atoms): 241 to 476 s each on 16 vCPUs (AMD EPYC, Intel Xeon).", "melt and quench of the film with PET-MAD, 16 runs (129 atoms): 1,829 to 2,538 s each on 4 vCPUs (AMD EPYC).", "relaxation of the sheet on the film with PET-MAD and D3, 16 runs (165 atoms): 393 to 1,036 s each on 4 vCPUs (AMD EPYC).", "r²SCAN+rVV10 relaxation of the stack in our DFT code, 16 runs (165 atoms): 64 to 180 s each on 16 vCPUs (AMD EPYC, Intel Xeon)."]}